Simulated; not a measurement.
{"formula": "SrLaSbTe", "space_group": "R3m", "property": "infrared spectrum", "method": {"name": "r²SCAN+rVV10, from the harmonic vibrations at Γ and the Born charges, with the response to a field in r²SCAN", "program": "dft", "known_error": "In our tests of r²SCAN on 200 measured infrared and Raman lines of 41 crystals, half of the frequencies were within 1.6% and nine in ten within 7%, soft ones worst, but no intensity was compared with a measurement."}, "notes": ["By symmetry, the optical modes are 3A1 + 3E, seen in both Raman and infrared spectra.", "Only a few kinds of bond are examined in naming a mode's motion, so it may also stretch others.", "The lines are at their harmonic, transverse frequencies. Stability away from Γ wasn't calculated. Intensities are areas, averaged over directions and for a mole of the formula as it's written. A relative one has the largest as 100. Brackets give the direction of the field that is absorbed. Only the main shares of the kinetic energy are given.", "The values leave out spin–orbit coupling.", "The remaining notes are on the crystal's structure and ground state.", "Without spin–orbit coupling, a narrow gap in r²SCAN+rVV10 of a compound of Sb, Te, Hg or Tl can be too wide as well as too narrow.", "With spin–orbit coupling a gap in r²SCAN+rVV10 is usually too narrow, so it needn't be nearer the real one than the gap without."], "structure": {"cell": {"a": 4.674, "c": 22.954}, "sites": [["Sr", "3a", 0, 0, 0], ["La", "3a", 0, 0, 0.4928], ["Sb", "3a", 0, 0, 0.7514], ["Te", "3a", 0, 0, 0.2448]], "relaxed_in": "r²SCAN+rVV10", "starting_structure": "a calculated one from the Alexandria database"}, "values": {"infrared_active_lines": 6, "strongest_line_cm-1": 124, "its_intensity_km_per_mol": 659, "total_intensity_km_per_mol": 1029, "highest_polar_longitudinal_frequency_cm-1": 169, "lines": [{"frequency_cm-1": 88, "symmetry": "E (⊥ c)", "relative_intensity": 13, "raman_active": true, "kinetic_energy": "Te 42%, La 38%"}, {"frequency_cm-1": 98, "symmetry": "E (⊥ c)", "relative_intensity": 0, "raman_active": true, "kinetic_energy": "Sr 44%, Te 28%"}, {"frequency_cm-1": 112, "symmetry": "A1 (∥ c)", "relative_intensity": 14, "raman_active": true, "kinetic_energy": "Te 73%"}, {"frequency_cm-1": 124, "symmetry": "E (⊥ c)", "relative_intensity": 100, "raman_active": true, "kinetic_energy": "Sb 51%, Sr 26%, La 19%", "motion": "stretches Sr–Sb and La–Sb"}, {"frequency_cm-1": 130, "symmetry": "A1 (∥ c)", "relative_intensity": 29, "raman_active": true, "kinetic_energy": "Sb 63%, Sr 29%", "motion": "stretches Sr–Sb and La–Sb"}, {"frequency_cm-1": 146, "symmetry": "A1 (∥ c)", "relative_intensity": 0, "raman_active": true, "kinetic_energy": "La 54%, Sr 43%"}]}, "ground_state": {"method": "r²SCAN+rVV10", "program": "dft", "energy_above_hull_meV_per_atom": 66, "magnetic_order": "none"}, "notes_on_the_results": {"notes": ["The Born charges, as means over directions and each element's atoms, are 2.51 for Sr, 3.86 for La, −3.54 for Sb and −2.83 for Te. A line's dipole needn't follow from the mean Born charges, since their principal values run from 2.75 to 4.41 for La."]}, "run_times": {"this_property": ["r²SCAN+rVV10 finite-difference Γ-point phonons with their ground state (4 atoms, 196 k-points): 24 s on 16 vCPUs (AMD EPYC).", "r²SCAN DFPT permittivity and Born charges with their ground state (4 atoms, 196 k-points, further k-points of its own for the field's response): 37 s on 4 vCPUs (AMD EPYC).", "Together these used 8.9 vCPU-minutes."]}}